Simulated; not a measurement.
{"title": "Al in place of Si, by its depth in Si(001)-2×1, with its top layer of Ge", "sort": "surface segregation", "process": "epitaxy on Si from the vapour, or its doping, pretreatment or contamination", "equation": "Al (deep) + Si (shallow) → Al (shallow) + Si (deep)", "surface": "Si(001)-2×1, with its top layer of Ge: rows of dimers, eight to a cell. It is clean.", "series": [{"series": "surface segregation, as the dopant changes (crystal: Si; face: (001)-2×1; cover: none; top layers: with its top layer of Ge; where the dopant replaces only Si, whose outermost layer is the buried second one)", "what_changes": "the dopant", "here": "Al"}, {"series": "surface segregation, as the top layers change (dopant: Al; crystal: Si; face: (001)-2×1; cover: none)", "what_changes": "the top layers", "here": "with its top layer of Ge, where the dopant replaces only Si, whose outermost layer is the buried second one"}], "method": {"slab": "The slab has 14 atomic layers, and was built at the bulk's r²SCAN+rVV10 lattice constants. Its lowest two layers are held, as is the underside's ending of H. The top's reconstruction and cover were chosen, and weren't tested against others. The dopant was relaxed from the lattice's sites. No other form, such as an interstitial, was searched for. For this record DFT relaxed all but the 64 held atoms of the slab's 256 (AlGe₁₆Si₂₀₇H₃₂), in a periodic cell of 15.37 by 15.37 Å at 90° (2.36 nm²) that is 32.5 Å high.", "dft": "Plane-wave PAW DFT in our DFT code, with a cutoff of 510 eV (around which the plane waves fade out), the single k-point (0.25, 0.25), Gaussian smearing of 0.02 eV and a dipole correction. Structures were converged on r²SCAN+rVV10's own forces, to 0.03 eV/Å unless a doubt says otherwise, by our optimiser, in which a learned potential only chooses the next point. Each energy is then a single point with a search for lower electronic states, magnetic ones included. The values in HSE06-D3(BJ), rev-vdW-DF2 and RPBE are such single points on r²SCAN+rVV10's structures, and not those methods' own minima or saddles. RPBE has no dispersion term, so can put a state that dispersion binds, as it does a large adsorbed molecule, far too high.", "search": "Each slab was relaxed by DFT from the built lattice, with no search for rebuilt forms, so a lower form may exist.", "warnings": "The optimiser's points go through the program's interface for dynamics, which can warn of a trajectory's energy whenever the search jumps to an unrelated structure. A real change of electronic state at a given structure shows against its single point, and is then listed as a doubt."}, "known_errors": ["This sort of step missed our check against measurements. Against 6 measured segregation enthalpies on Si(001) and Ge(001), r²SCAN+rVV10 was off by 0.29 eV on average (53% of their mean size), and too low in 4. On the same structures the error was 0.30 eV (53%) in HSE06-D3(BJ), 0.26 eV (47%) in rev-vdW-DF2, 0.28 eV (51%) in RPBE. Of 9 differences over 0.3 eV between those cases, r²SCAN+rVV10 had the right sign in 8, and was off by 0.39 eV (72%) on average. The references are all one laboratory's, from growth that may not have reached equilibrium, and no compound was checked.", "On our structures, mostly of non-metals, VASP's single points repeated 133 of r²SCAN+rVV10's barriers to 0.008 eV on average (1% of their mean size), and 159 reaction energies to 0.012 eV (1%). A finer k-mesh moved such values by under 0.01 eV on average (under 1%), and by 0.17 eV at most.", "Segregation energies can depend more on the k-mesh than that average, where the dopant gives a carrier. A dopant can also give its carrier to the surface's own states, and its energy then needn't have levelled off by the deep reference's layer.", "Energies are electronic ones, extrapolated to no smearing, with no zero-point, thermal or entropy terms and no spin–orbit coupling. They hold for this slab and coverage, and the slab's size wasn't varied for this case."], "doubts": ["Some of these results are doubtful; see the notes after them."], "values": [{"quantity": "segregation energy to the second atomic layer", "definition": "The neutral slab's energy with the Al atom there, less that with it in the ninth atomic layer, so it's negative where the shallower site is favoured. There is one Al atom to 236 Å² of the face, so neither state is the dilute bulk's. A state whose carrier was spread out was also relaxed from the structure and moments of one in which it's trapped.", "eV": {"r²SCAN+rVV10": -0.64, "HSE06-D3(BJ)": -0.76, "rev-vdW-DF2": -0.44, "RPBE": -0.44}, "agreement": "The slab's 3 methods with dispersion agree on the sign, and span 0.32 eV, or 50% of r²SCAN+rVV10's value. RPBE, without dispersion, has the same sign as r²SCAN+rVV10."}, {"quantity": "segregation energy to the third atomic layer (between the dimer rows)", "definition": "As for the value before, at this site.", "eV": {"r²SCAN+rVV10": -0.3, "HSE06-D3(BJ)": -0.3, "rev-vdW-DF2": -0.32, "RPBE": -0.37}, "agreement": "The slab's 3 methods with dispersion agree on the sign, and span 0.02 eV, or 7% of r²SCAN+rVV10's value. RPBE, without dispersion, has the same sign as r²SCAN+rVV10."}, {"quantity": "segregation energy to the third atomic layer (under a dimer row)", "definition": "As for the value before, at this site.", "eV": {"r²SCAN+rVV10": -0.64, "HSE06-D3(BJ)": -0.72, "rev-vdW-DF2": -0.44, "RPBE": -0.45}, "agreement": "The slab's 3 methods with dispersion agree on the sign, and span 0.28 eV, or 44% of r²SCAN+rVV10's value. RPBE, without dispersion, has the same sign as r²SCAN+rVV10."}, {"quantity": "segregation energy to the fourth atomic layer (between the dimer rows)", "definition": "As for the value before, at this site.", "eV": {"r²SCAN+rVV10": -0.22, "HSE06-D3(BJ)": -0.23, "rev-vdW-DF2": -0.23, "RPBE": -0.27}, "agreement": "The slab's 3 methods with dispersion agree on the sign, and span 0.01 eV, or 5% of r²SCAN+rVV10's value. RPBE, without dispersion, has the same sign as r²SCAN+rVV10."}, {"quantity": "segregation energy to the fourth atomic layer (under a dimer row)", "definition": "As for the value before, at this site.", "eV": {"r²SCAN+rVV10": -0.21, "HSE06-D3(BJ)": -0.31, "rev-vdW-DF2": -0.1, "RPBE": -0.12}, "agreement": "The slab's 3 methods with dispersion agree on the sign, and span 0.21 eV, or 100% of r²SCAN+rVV10's value. RPBE, without dispersion, has the same sign as r²SCAN+rVV10."}, {"quantity": "segregation energy to the sixth atomic layer", "definition": "As for the value before, at this site.", "eV": {"r²SCAN+rVV10": -0.05, "HSE06-D3(BJ)": -0.06, "rev-vdW-DF2": -0.05, "RPBE": -0.06}, "agreement": "The slab's 3 methods with dispersion agree on the sign, and span 0.01 eV. RPBE, without dispersion, has the same sign as r²SCAN+rVV10."}], "notes": ["HSE06-D3(BJ)'s values are less sure, since the program warned of the state “Al in the third atomic layer (between the dimer rows)”, the state “Al in the fourth atomic layer (between the dimer rows)”, the state “Al in the sixth atomic layer” and the state “Al in the ninth atomic layer” (gap may close)."], "states": {"about": "All of these are r²SCAN+rVV10's, unless a key names another method. An atom's number is its place in the cell, and a bonded neighbour is any atom within about 1.3 times the sum of the covalent radii, which at a saddle can be a mere contact. Bader's charges are left out where their basins were doubtful, and on a slab with covalent bonds between like atoms, where their signs can mislead. Löwdin's are on another scale, and are too positive by the electrons that their orbitals miss, as their mean shows. Atoms' moments are Hirshfeld's. A slab's gap and edges are those of the whole thin slab at its k-points, surface states and underside included, so they aren't the material's own. Those points omit Γ, so they can overstate even the slab's gap, and serve only to compare states. The dipole is the whole cell's, and is positive where its positive end is on top.", "each": [{"state": "Al in the second atomic layer", "formula": "AlGe₁₆Si₂₀₇H₃₂", "forms_relaxed_by_dft": 5, "bonded_neighbours_Å": {"Al23": "Ge11 2.41, Ge7 2.47, Si38 2.45, Si39 2.61"}, "loewdin_charges_e": {"Al23": 0.15, "mean of all atoms": 0.04}, "moments_muB": {"cell": 1.0, "Ge12": 0.47}, "gap_eV": {"r²SCAN+rVV10": 0.49, "HSE06-D3(BJ)": 0.84}, "band_edges_from_the_vacuum_eV": {"r²SCAN+rVV10": {"highest_filled": -5.13, "lowest_empty": -4.64}, "HSE06-D3(BJ)": {"highest_filled": -5.26, "lowest_empty": -4.42}}, "dipole_e_Å": -0.03, "positions_Å": "Ge7 8.27 3.50 25.11; Ge11 8.44 7.48 24.13; Al23 7.62 5.30 23.54; Si38 5.72 5.70 22.04; Si39 9.61 5.91 21.96"}, {"state": "Al in the third atomic layer (between the dimer rows)", "formula": "AlGe₁₆Si₂₀₇H₃₂", "forms_relaxed_by_dft": 4, "bonded_neighbours_Å": {"Al38": "Si23 2.43, Si22 2.43, Si54 2.47, Si58 2.48"}, "loewdin_charges_e": {"Al38": 0.05, "mean of all atoms": 0.04}, "moments_muB": {"cell": 0.99}, "gap_eV": {"r²SCAN+rVV10": 0.07, "HSE06-D3(BJ)": 0.18}, "band_edges_from_the_vacuum_eV": {"HSE06-D3(BJ)": {"highest_filled": -5.32, "lowest_empty": -5.14}}, "dipole_e_Å": -0.18, "positions_Å": "Si22 3.70 5.95 23.43; Si23 7.83 5.62 23.43; Al38 5.76 5.77 22.15; Si54 5.74 3.83 20.62; Si58 5.80 7.72 20.62"}, {"state": "Al in the third atomic layer (under a dimer row)", "formula": "AlGe₁₆Si₂₀₇H₃₂", "forms_relaxed_by_dft": 2, "bonded_neighbours_Å": {"Al39": "Si55 2.43, Si59 2.50, Si23 2.55, Si24 2.55, Ge8 2.92, Ge11 3.09"}, "loewdin_charges_e": {"Al39": 0.13, "mean of all atoms": 0.04}, "moments_muB": {"cell": 1.0, "Ge7": 0.36, "Ge11": 0.13}, "gap_eV": {"r²SCAN+rVV10": 0.47, "HSE06-D3(BJ)": 0.74}, "band_edges_from_the_vacuum_eV": {"r²SCAN+rVV10": {"highest_filled": -5.06, "lowest_empty": -4.6}, "HSE06-D3(BJ)": {"highest_filled": -5.13, "lowest_empty": -4.38}}, "dipole_e_Å": 0.02, "positions_Å": "Ge8 10.85 3.99 24.10; Ge11 8.59 7.69 24.19; Si23 7.50 5.77 23.52; Si24 11.66 6.06 23.51; Al39 9.59 5.67 22.07; Si55 9.56 3.83 20.48; Si59 9.66 7.65 20.54"}, {"state": "Al in the fourth atomic layer (between the dimer rows)", "formula": "AlGe₁₆Si₂₀₇H₃₂", "forms_relaxed_by_dft": 4, "bonded_neighbours_Å": {"Al58": "Si75 2.43, Si74 2.44, Si42 2.46, Si38 2.47"}, "loewdin_charges_e": {"Al58": 0.07, "mean of all atoms": 0.04}, "moments_muB": {"cell": 0.96}, "gap_eV": {"r²SCAN+rVV10": 0.06, "HSE06-D3(BJ)": 0.18}, "band_edges_from_the_vacuum_eV": {"HSE06-D3(BJ)": {"highest_filled": -5.24, "lowest_empty": -5.06}}, "dipole_e_Å": -0.08, "positions_Å": "Si38 5.77 5.70 22.14; Si42 5.77 9.67 22.14; Al58 5.80 7.69 20.68; Si74 3.88 7.69 19.18; Si75 7.70 7.69 19.17"}, {"state": "Al in the fourth atomic layer (under a dimer row)", "formula": "AlGe₁₆Si₂₀₇H₃₂", "forms_relaxed_by_dft": 2, "bonded_neighbours_Å": {"Al59": "Si76 2.41, Si75 2.44, Si39 2.44, Si43 2.55"}, "loewdin_charges_e": {"Al59": 0.09, "mean of all atoms": 0.04}, "moments_muB": {"cell": 1.0, "Ge15": 0.35}, "gap_eV": {"r²SCAN+rVV10": 0.44, "HSE06-D3(BJ)": 0.73}, "band_edges_from_the_vacuum_eV": {"r²SCAN+rVV10": {"highest_filled": -4.99, "lowest_empty": -4.55}, "HSE06-D3(BJ)": {"highest_filled": -5.05, "lowest_empty": -4.32}}, "dipole_e_Å": 0.06, "positions_Å": "Si39 9.60 5.74 21.97; Si43 9.66 9.91 22.00; Al59 9.69 7.77 20.61; Si75 7.66 7.71 19.25; Si76 11.65 7.71 19.22"}, {"state": "Al in the sixth atomic layer", "formula": "AlGe₁₆Si₂₀₇H₃₂", "forms_relaxed_by_dft": 4, "bonded_neighbours_Å": {"Al87": "Si103 2.42, Si71 2.42, Si102 2.42, Si75 2.42"}, "loewdin_charges_e": {"Al87": 0.05, "mean of all atoms": 0.04}, "gap_eV": {"r²SCAN+rVV10": 0.03, "HSE06-D3(BJ)": 0.13}, "band_edges_from_the_vacuum_eV": {"HSE06-D3(BJ)": {"highest_filled": -5.25, "lowest_empty": -5.12}}, "dipole_e_Å": -0.11, "positions_Å": "Si71 7.59 3.78 19.24; Si75 7.65 7.75 19.24; Al87 7.67 5.77 17.85; Si102 5.71 5.77 16.43; Si103 9.66 5.77 16.48"}, {"state": "Al in the ninth atomic layer", "formula": "AlGe₁₆Si₂₀₇H₃₂", "forms_relaxed_by_dft": 4, "bonded_neighbours_Å": {"Al139": "Si123 2.41, Si122 2.41, Si151 2.42, Si155 2.42"}, "loewdin_charges_e": {"Al139": 0.04, "mean of all atoms": 0.04}, "gap_eV": {"r²SCAN+rVV10": 0.0, "HSE06-D3(BJ)": 0.11}, "band_edges_from_the_vacuum_eV": {"HSE06-D3(BJ)": {"highest_filled": -5.21, "lowest_empty": -5.11}}, "dipole_e_Å": 0.04, "positions_Å": "Si122 5.71 7.69 15.14; Si123 9.66 7.68 15.19; Al139 7.70 7.69 13.78; Si151 7.69 5.72 12.37; Si155 7.69 9.66 12.37"}]}, "notes_on_the_results": {"doubts": ["In the deep reference the dopant's carrier is spread out, while with the dopant in some shallower sites it's trapped on one other atom. Those values include that trapping, which a hybrid tends to favour."]}, "run_times": ["a run of our DFT code that needed more memory, 25 runs (256 atoms): 424 to 2,318 s each on 16 vCPUs (AMD EPYC, Intel Xeon).", "r²SCAN+rVV10 relaxation in our DFT code, with the learned potential PET-MAD choosing the steps, 25 runs (256 atoms): 344 to 2,027 s each on 32 vCPUs (AMD EPYC, Intel Xeon).", "r²SCAN+rVV10 single point in our DFT code, with a search for lower electronic states, 25 runs (256 atoms): 295 to 2,295 s each on 16 vCPUs (AMD EPYC, Intel Xeon, Intel Xeon 6975P-C).", "rev-vdW-DF2 single point in our DFT code, with a search for lower electronic states, 7 runs (256 atoms): 217 to 793 s each on 16 vCPUs (AMD EPYC, Intel Xeon, Intel Xeon 6975P-C).", "RPBE single point in our DFT code, with a search for lower electronic states, 7 runs (256 atoms): 173 to 550 s each on 16 vCPUs (AMD EPYC, AMD EPYC 9755, Intel Xeon).", "HSE06-D3(BJ) single point in our DFT code, with a search for lower electronic states, 7 runs (256 atoms): 38 to 48 s each on one H100."]}